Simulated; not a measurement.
{"formula": "Ta3S2", "space_group": "Aem2", "property": "Seebeck coefficient against doping and temperature", "of": {"carriers": "holes"}, "method": {"name": "Boltzmann equation at a constant relaxation time, on HSE06's bands with spin–orbit coupling, as our own script fitted them to its levels and r²SCAN's", "program": "The DFT code and BoltzTraP2 26.3.1", "known_error": "In our tests on five undoped semimetals at 300 K, it had the wrong sign in two, and missed the measured coefficients by 8 to 79 μV/K, while it gave another, Fe₂VAl, a false gap of about 1 eV. In later tests with the DFT code on ScAs and WSi₂, whose bands overlap by over 1 eV, it had the right signs, and missed their small coefficients by up to 7 μV/K. In our tests on 16 doped crystals with gaps under 1 eV in r²SCAN, it missed 66 measured coefficients by 20 μV/K in the median, and nine in ten by under 70."}, "notes": ["BoltzTraP2 interpolated the bands from 457 k-points that symmetry leaves distinct, and misses further points near the edges by about 3 meV.", "Each mass is that of one parabolic band with as many holes and the same conductivity or Seebeck coefficient. Those are of the holes alone, and count the undoped crystal's own among them.", "The values without an axis are for grains of all orientations side by side.", "While one sign of carrier conducts, the coefficient depends on how the relaxation time changes with energy, and not on its length. The second set of values has scattering in proportion to the density of states, which in doped crystals missed measurements by more, nearly always falling short, and sometimes had the wrong sign. Among undoped semimetals it had the measured sign in CoSi, NbP, NbAs, TaAs and ScAs, but on r²SCAN's bands not in Fe₂VAl.", "Doping only moves the Fermi level in the static crystal's bands, which is crude at 10²¹ per cm³. Phonon drag and polarons are left out, and whether the crystal can be so doped or so heated isn't calculated."], "caution": "Some of these results are doubtful; see the notes after them.", "values": {"net_doping_per_cm3": [1e+18, 1e+19, 1e+20, 1e+21], "seebeck_coefficient_microvolt_per_K": {"300 K": [8, 26, 89, 23], "600 K": [6, 12, 61, 54], "900 K": [8, 11, 40, 79]}, "seebeck_coefficient_with_scattering_by_density_of_states_microvolt_per_K": {"300 K": [4, 6, 18, -5], "600 K": [-21, -19, 2, 13], "900 K": [-25, -24, -13, 22]}, "seebeck_coefficient_by_axis_microvolt_per_K": {"a": {"300 K": [-21, -3, 74, 0], "600 K": [-27, -22, 23, 20], "900 K": [-31, -29, -8, 36]}, "b": {"300 K": [27, 42, 71, 32], "600 K": [31, 35, 58, 61], "900 K": [35, 37, 55, 88]}, "c": {"300 K": [32, 51, 105, 31], "600 K": [29, 36, 89, 66], "900 K": [32, 36, 69, 93]}}, "conductivity_over_relaxation_time_1e18_per_ohm_m_s": {"300 K": [3.7, 3.7, 6.4, 25], "600 K": [7.2, 7.3, 8.1, 25], "900 K": [10, 10, 11, 24]}, "conductivity_over_relaxation_time_by_axis_1e18_per_ohm_m_s": {"a": {"300 K": [4.9, 4.9, 7.3, 19], "600 K": [9.0, 9.0, 9.2, 18], "900 K": [12, 12, 12, 17]}, "b": {"300 K": [1.3, 1.4, 2.4, 5.2], "600 K": [2.1, 2.1, 2.4, 5.7], "900 K": [2.6, 2.6, 2.8, 6.0]}, "c": {"300 K": [4.8, 4.9, 9.4, 51], "600 K": [11, 11, 13, 50], "900 K": [17, 17, 18, 49]}}, "undoped_seebeck_coefficient_microvolt_per_K": {"300 K": 6, "600 K": 5, "900 K": 8}, "undoped_seebeck_coefficient_with_scattering_by_density_of_states_microvolt_per_K": {"300 K": 4, "600 K": -21, "900 K": -25}, "undoped_seebeck_coefficient_by_axis_microvolt_per_K": {"a": {"300 K": -22, "600 K": -28, "900 K": -31}, "b": {"300 K": 26, "600 K": 31, "900 K": 35}, "c": {"300 K": 30, "600 K": 28, "900 K": 32}}, "undoped_conductivity_over_relaxation_time_1e18_per_ohm_m_s": {"300 K": 3.7, "600 K": 7.2, "900 K": 10}, "undoped_conductivity_over_relaxation_time_by_axis_1e18_per_ohm_m_s": {"a": {"300 K": 4.9, "600 K": 9.0, "900 K": 12}, "b": {"300 K": 1.3, "600 K": 2.1, "900 K": 2.6}, "c": {"300 K": 4.8, "600 K": 11, "900 K": 17}}, "undoped_carriers_of_each_sign_per_cm3": {"300 K": 2.6e+19, "600 K": 7.7e+19, "900 K": 1.4e+20}, "fermi_level_below_the_valence_band_top_eV": {"300 K": [0.06, 0.06, 0.11, 0.32], "600 K": [0.05, 0.06, 0.09, 0.31], "900 K": [0.05, 0.05, 0.08, 0.29]}, "conductivity_mass_in_electron_masses": {"300 K": [0.36, 0.37, 0.48, 1.1], "600 K": [0.58, 0.59, 0.64, 1.1], "900 K": [0.78, 0.78, 0.81, 1.2]}, "seebeck_mass_in_electron_masses": {"300 K": [0.69, 0.72, 0.87, 0.77], "600 K": [0.86, 0.86, 0.88, 0.93], "900 K": [0.92, 0.92, 0.92, 1.0]}, "highest_power_factor_over_relaxation_time_1e10_W_per_m_K2_s": {"300 K": 5.4, "600 K": 8.9, "900 K": 15}, "doping_at_that_power_factor_per_cm3": {"300 K": 1e+20, "600 K": 4e+20, "900 K": 1e+21}, "seebeck_coefficient_at_that_power_factor_microvolt_per_K": {"300 K": 83, "600 K": 79, "900 K": 79}, "overlap_of_these_bands_eV": 0.06}, "structure": {"cell": {"a": 7.497, "b": 17.327, "c": 5.645}, "sites": [["Ta", "4c", 0.0055, 0.25, 0], ["Ta", "4c", 0.3423, 0.25, 0.2669], ["Ta", "8d", 0.1045, 0.1082, 0.2517], ["Ta", "8d", 0.2802, 0.1669, 0.7445], ["S", "8d", 0.1717, 0.0412, 0.8773], ["S", "8d", 0.4155, 0.1172, 0.3749]], "relaxed_in": "r²SCAN", "starting_structure": "a measured one from the Crystallography Open Database"}, "ground_state": {"method": "r²SCAN", "program": "dft", "energy_above_hull_meV_per_atom": 0, "magnetic_order": "none"}, "notes_on_the_results": {"notes": ["The bands are r²SCAN's, corrected by a fit to HSE06's own levels at 60 k-points. Near the edges the fit misses a point that is left out of it by about 19 meV, on average.", "The bands have an overlap of 0.06 eV, against an overlap of 0.10 eV in r²SCAN with spin–orbit coupling. A narrow gap or an overlap can change much with the method, and these results with it. HSE06 was made self-consistent on a thin k-mesh, which can widen a narrow gap by about 0.05 eV.", "Within 0.3 eV of their top, the valence bands have maxima at a point near k = (0.25, 0, 0) (2 valleys, with one spin), at a point near k = (0.21, 0.33, 0) (4 valleys, with one spin, 0.13 eV lower) and at a point near k = (0, 0.33, 0) (2 valleys, with one spin, 0.30 eV lower). Here k is in the reciprocal axes of the conventional cell. Near the valence band's top the fit misses one of HSE06's own levels by 46 meV, so a valley there may be only the fit's, and the holes' masses and coefficients may be well off. Valleys with a barrier of under 15 meV between them count as one. Where the coupling parts the spins, a valley that is named for a point may lie beside it.", "If the real crystal has a gap, even HSE06 may leave it too narrow or closed, since the structure was relaxed without one, which can move the bonds that set it.", "The undoped crystal's own electrons and holes change the coefficient by 10 μV/K or more up to 10²⁰ per cm³ at 300 K, up to 10²⁰ at 600 K and up to 10²⁰ at 900 K, and the second set's often at heavier doping and lower temperature too. Those values hang on the overlap, and on giving electrons and holes the same relaxation time.", "The undoped values hang on the overlap, and the coefficient above all on the assumption that electrons and holes have the same relaxation time. At 600 and 900 K the two sets disagree even in its sign, so the bands alone don't settle it.", "The highest power factor is sought among the dopings of 10¹⁷ to 10²¹ per cm³ that give the coefficient the carriers' own sign, and leave the Fermi level within 0.5 eV of the overlap. At 900 K it is still rising at one of those limits. At 300, 600 and 900 K its coefficient is under 100 μV/K in size, so the carriers' own conduction of heat would leave a poor thermoelectric.", "The remaining notes are on the crystal's structure and ground state.", "The ground state's bands, in r²SCAN, touch or overlap only slightly, and that functional can close a real gap."]}, "run_times": {"this_property": ["r²SCAN+SOC single point with band energies, 11 runs (20 atoms, 144 k-points): from 64 s (bands at 6 k-points) to 2.3 min (bands at 68 k-points) on 16 vCPUs (AMD EPYC), summing to 19 min.", "Gaussian-process model of a hybrid's correction to the bands, 5 runs: 3 to 8 s each on 4 vCPUs (AMD EPYC), summing to 27 s.", "HSE06+SOC single point with band energies, 9 runs (20 atoms, 15 k-points, bands at 6 k-points, light settings): 2.3 to 3.9 min each on 32 vCPUs (AMD EPYC), summing to 29 min.", "BoltzTraP2, band interpolation and Boltzmann transport (20 atoms, 26 bands, 457 irreducible k-points): 20 s on 4 vCPUs (AMD EPYC).", "BoltzTraP2, band interpolation and search for valleys (20 atoms, 26 bands, 457 irreducible k-points): 13 s on 4 vCPUs (AMD EPYC).", "Together these used 21 vCPU-hours."]}}